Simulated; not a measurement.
{"formula": "ZrPd", "space_group": "Cmcm", "property": "relaxed structure and ground state", "method": {"name": "PBE0", "program": "dft", "in_general": "The crystal is relaxed with density functional theory in a plane-wave PAW code, using PBE0, a hybrid functional with a quarter of exact exchange, with spin. DFT starts from a learned potential's guess (PET-MAD or PET-OMat) where that lies near the starting structure, and from the starting structure too where the guess goes far. A few collinear magnetic orders are tried wherever a moment survives, and the relaxation keeps the starting symmetry unless such an order lowers it. All this is at 0 K, for perfectly ordered crystals, without zero-point energy, spin–orbit coupling, a Hubbard U or long-range dispersion forces. Here r²SCAN relaxes each crystal first and searches its magnetic orders. PBE0 then relaxes it again on a coarser k-mesh, and its energy is corrected to the usual mesh by the change that r²SCAN shows between the two. In HSE06, where we tested it, that leaves an error of about 2 meV per atom in an insulator, and up to 20 in a metal. Where both functionals give a crystal no moments and a gap of over 0.15 eV, and r²SCAN shows that the coarser mesh displaces its structure, that is corrected in the same way."}, "notes": ["PBE0 began from r²SCAN's result, and ran on a coarser k-mesh. Its energy is corrected to the usual mesh by the change that r²SCAN shows between the two, which in a metal leaves it uncertain by 5 to 20 meV per atom."], "structure": {"cell": {"a": 3.319, "b": 10.464, "c": 4.353}, "sites": [["Zr", "4c", 0, 0.1401, 0.25], ["Pd", "4c", 0, 0.4116, 0.25]], "relaxed_in": "PBE0", "starting_structure": "a calculated one from the Materials Project", "before_relaxation": {"space_group": "Cmcm", "cell": {"a": 3.377, "b": 10.417, "c": 4.333}, "sites": [["Zr", "4c", 0, 0.1408, 0.25], ["Pd", "4c", 0, 0.4108, 0.25]]}}, "values": {"volume_Å3_per_atom": 18.9, "density_g_per_cm3": 8.68, "formation_energy_eV_per_atom": -0.769, "band_gap_eV": 0.0, "magnetic_order": "none"}, "notes_on_the_results": {"notes": ["Relaxed ZrPd: space group Cmcm, 4 atoms in the primitive cell, 18.90 Å³ per atom, 8.68 g/cm³", "Neighbours: Zr has 7 Pd (4 at 2.79, 1 at 2.84 and 2 at 2.91 Å) and 8 Zr (2 at 3.32, 4 at 3.57 and 2 at 3.65 Å). Pd has 7 Zr (4 at 2.79, 1 at 2.84 and 2 at 2.91 Å) and 4 Pd (2 at 2.86 and 2 at 3.32 Å).", "Formation energy: −0.769 eV per atom, from hcp Zr (space group P6_3/mmc) and fcc Pd (space group Fm-3m, ferromagnetic in the lowest state that our search found in PBE0, unlike the real metal).", "Magnetism: no moments. No lower state with moments came from a search in r²SCAN, or from a start with high spins in PBE0.", "r²SCAN had relaxed the crystal to 19.02 Å³ per atom.", "Band gap (PBE0): none, so it is a metal."]}, "run_times": {"this_calculation": ["r²SCAN single point, 9 runs (4 atoms): from 5 s (432 k-points, light settings) to 33 s (3,000 k-points) on 4 vCPUs, summing to 99 s.", "r²SCAN single point, 2 runs (8 atoms, spin-polarised, light settings): 9 s (240 k-points) and 14 s (216 k-points) on 16 vCPUs (Intel Xeon).", "r²SCAN single point, 2 runs (8 atoms, spin-polarised, light settings): 3 s (216 k-points) and 3 s (240 k-points) on one H100 GPU.", "r²SCAN relaxation (4 atoms, 480 k-points, 6 steps): 3 s on one H100 GPU.", "r²SCAN relaxation (4 atoms, 3,000 k-points, 4 steps): 13 s on 16 vCPUs (Intel Xeon).", "PBE0 single point, 3 runs (4 atoms, 324 k-points): from 80 s to 5.3 min (spin-polarised) on 16 vCPUs, summing to 10 min.", "PBE0 relaxation (4 atoms, 324 k-points, 7 steps): 7.6 min on 16 vCPUs (Intel Xeon).", "Together these used 5.0 vCPU-hours and 9 s of an H100."]}}